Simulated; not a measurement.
{"formula": "LiOsCl6", "space_group": "C2/m", "property": "band gap", "method": {"name": "HSE06, without phonons or spin–orbit coupling", "program": "dft", "known_error": "In our one test on a magnet of a 4d or 5d metal HSE06's gap was about 2 eV wider than the measured one, and in 44 magnetic insulators of 3d metals it missed by 0.7 eV on average."}, "notes": ["Whether the gap is direct is judged in the zone of the magnetic cell, which is twice as large as the crystal's primitive cell and folds its bands.", "Spin–orbit coupling, which is left out, may change this gap.", "The remaining notes are on the crystal's structure and ground state.", "The magnetic orders were compared without spin–orbit coupling, which is strong on Os, and can change which is lowest.", "r²SCAN+rVV10 can choose the wrong magnetic order, or give one to a crystal that really has none."], "caution": "The crystal's structure or ground state is in some doubt; see the notes after the results.", "values": {"band_gap_eV": 1.82, "gap_type": "indirect", "least_direct_gap_eV": 1.86, "band_gap_with_spin_orbit_eV": null}, "structure": {"cell": {"a": 6.132, "b": 10.505, "c": 6.065, "beta": 110.63}, "sites": [["Li", "2a", 0, 0, 0], ["Os", "2d", 0, 0.5, 0.5], ["Cl", "4i", 0.269, 0, 0.725], ["Cl", "8j", 0.2328, 0.3444, 0.7404]], "relaxed_in": "r²SCAN+rVV10", "starting_structure": "a calculated one from the Alexandria database"}, "ground_state": {"method": "r²SCAN+rVV10", "program": "dft", "energy_above_hull_meV_per_atom": 11, "band_gap_eV": 0.89, "band_gap_with_spin_orbit_eV": 0.82, "magnetic_order": "antiferromagnetic"}, "notes_on_the_results": {"notes": ["HSE06 with spin–orbit coupling isn't set up here for magnets. The change that the coupling makes in r²SCAN+rVV10 would leave a gap of 1.75 eV, but what it does to this partly filled shell there needn't hold in HSE06.", "The remaining notes are on the crystal's structure and ground state.", "In its magnetic order, a distortion strains the crystal by up to 0.2%, which is averaged out in the structure that is given."]}, "run_times": {"this_property": ["HSE06 single point with band energies (16 atoms, 18 k-points, bands at 7 k-points, spin-polarised): 68 s on 16 vCPUs (Intel Xeon)."]}}